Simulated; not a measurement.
{"formula": "RuNb4S8", "space_group": "P6_3/mmc", "property": "relaxed structure and formation energy", "method": {"name": "r²SCAN", "program": "dft", "known_error": "On compounds other than oxides and halides in our tests, it missed measured formation enthalpies by 0.06 eV per atom and volumes by 1.6% on average. Its competing phases and elements may have used any of our builds. Put on one zero, their energies agreed within 0.13 meV per atom in nine of ten, but about one magnetic run in fifty ended in another state."}, "notes": ["A learned potential took the relaxation's first steps, and DFT finished it. No distortion of lower symmetry was looked for, except any that an order of spins or orbitals brings, so the crystal may be unstable against one.", "The hull is built from a list of measured and predicted phases of these elements, in the same method. Most of those were relaxed by a learned potential and then loosely by DFT, which in a few left the potential's cell as it was.", "In our tests the cohesive energies of 22 transition metals missed by 0.4 eV per atom on average, and a compound carries its elements' errors in proportion.", "The states at the Fermi level are averaged over about 0.1 eV.", "A label such as Nb1 counts that element's sites, in the structure's order.", "The formation energy is relative to hcp Ru, bcc Nb and orthorhombic S₈.", "Our list of phases has no other structure of this formula, so none was compared."], "values": {"formation_energy_eV_per_atom": -1.221, "energy_above_hull_meV_per_atom": 0, "cohesive_energy_eV_per_atom": 5.5, "band_gap_eV": 0.0, "states_at_fermi_level_per_eV_per_atom": 0.25, "unenhanced_sommerfeld_coefficient_mJ_per_K2_per_mol_of_atoms": 0.6, "density_g_per_cm3": 5.25, "volume_Å3_per_atom": 17.75, "magnetic_order": "none", "dimensions_of_bonding": 3, "is_polar": false, "nearest_neighbours_Å": {"Ru–S": 2.4, "Nb–S": 2.45}, "neighbours": {"Ru": "6 S at 2.40 Å and 2 Nb at 2.99 Å [RuS₆ octahedron]", "Nb1": "6 S at 2.46 Å, 2 Ru at 2.99 Å and 6 Nb at 3.34 Å [NbS₆ trigonal prism]", "Nb2": "6 S (2 at 2.45 and 4 at 2.51 Å) and 6 Nb (2 at 3.20, 2 at 3.34 and 2 at 3.47 Å) [NbS₆ trigonal prism]", "S1": "3 Nb at 2.45 Å", "S2": "1 Ru at 2.40 Å and 3 Nb (1 at 2.46 and 2 at 2.51 Å)"}, "lowest_mixture_of_other_formulas": [{"formula": "RuNb3S6", "space_group": "P6_322", "share_of_atoms": 0.513, "formation_energy_eV_per_atom": -1.192, "structure_is_by_analogy": true}, {"formula": "Nb3S5", "space_group": "P1", "share_of_atoms": 0.41, "formation_energy_eV_per_atom": -1.31, "structure_is_from": "the Materials Project"}, {"formula": "RuS2", "space_group": "Pa-3", "share_of_atoms": 0.077, "formation_energy_eV_per_atom": -0.703, "structure_is_from": "the Materials Project"}], "energy_above_that_mixture_meV_per_atom": -18}, "structure": {"cell": {"a": 6.676, "c": 11.955}, "sites": [["Ru", "2a", 0, 0, 0], ["Nb", "2b", 0, 0, 0.25], ["Nb", "6h", 0.4933, 0.9866, 0.25], ["S", "4f", "1/3", "2/3", 0.1159], ["S", "12k", 0.1657, 0.3314, 0.6204]], "relaxed_in": "r²SCAN", "before_relaxation": {"source": "a guess, made by putting other elements into another crystal's structure, and relaxing or resizing it with learned potentials", "space_group": "P6_3/mmc", "cell": {"a": 6.688, "c": 12.003}, "sites": [["Ru", "2a", 0, 0, 0], ["Nb", "2b", 0, 0, 0.25], ["Nb", "6h", 0.4912, 0.9824, 0.25], ["S", "4f", "1/3", "2/3", 0.1148], ["S", "12k", 0.1657, 0.3314, 0.6204]]}}, "notes_on_the_results": {"notes": ["Through its 6 S, Ru shares faces with 2 Nb, and corners with 12 Nb. Through its 6 S, Nb1 shares faces with 2 Ru, and edges with 6 Nb. Through its 6 S, Nb2 shares edges with 6 Nb, and corners with 4 Ru.", "The relaxed crystal is itself among the listed phases, one built by analogy with a form of FeNb₄S₈.", "No lower state came from starting with parallel or opposed spins."]}, "run_times": {"relaxation_and_ground_state": ["The learned potential PET-MAD, first guess at the structure, which DFT may not use (26 atoms): 12 s on 4 vCPUs (AMD EPYC).", "r²SCAN single point, 4 runs (26 atoms): from 12 s (81 k-points, light settings) to 27 s (32 k-points, spin-polarised) on 4 vCPUs (AMD EPYC), summing to 75 s.", "r²SCAN single point, 8 runs: from 10 s (26 atoms, 81 k-points, spin-polarised, light settings) to 40 s (52 atoms, 54 k-points, spin-polarised, light settings) on 16 vCPUs (AMD EPYC), summing to 2.7 min.", "r²SCAN relaxation (26 atoms, 144 k-points, 5 steps): 15 s on 16 vCPUs (AMD EPYC).", "r²SCAN single point with band energies (26 atoms, 144 k-points, bands at 64 k-points): 16 s on 16 vCPUs (AMD EPYC).", "Together these used 58 vCPU-minutes."]}}